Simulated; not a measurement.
{"film": "amorphous In–Ga–Zn oxide (In:Ga:Zn = 1:3:2)", "defect": "an oxygen vacancy", "method": "Plane-wave PAW DFT in VASP 6.6.1, with the potentials In_d, Ga_d_GW, Zn, O and H, at 450 eV, in a periodic amorphous cell of about 72 metal atoms, made self-consistent at the one k-point (¼, ¼, ¼). Each run begins with a rough one in PBEsol, which in a charged cell gives a BRMIX warning, as it starts from neutral atoms. Every run is a single point at a structure that r²SCAN relaxed in our DFT code, in a cell that a learned potential had quenched. A defect's structure is a minimum from a search about one site. It needn't be the lowest there, nor its charge the stable one. The cell has one defect for about 100 O, and a uniform background cancels any charge. Its O are matched to the perfect film's by the least movement, which also names any vacant site, and a distance from the defect is from the nearest of that site and its H. r²SCAN and LAK are meta-GGAs, and HSE06 is a screened hybrid. A quadrupole coupling, as NMR sees it, is C_Q = eQV_zz/h, where V_zz is the largest principal value in size of the electric field gradient at the nucleus, with the atoms at rest and no spin. η is that tensor's asymmetry, from 0 to 1, and near 1 the sign of C_Q means little. Q is 2.85783 for ²H, −25.58 for ¹⁷O, 772 for ¹¹⁵In, 107 for ⁷¹Ga and 122 for ⁶⁷Zn, in mb (Pyykkö, Mol. Phys. 116, 1328, 2018), the last good to 8%. The cores are frozen, so their polarisation is left out. The atoms described are any H, any hydroxyl's O, the nearest metal to any H on metal and, where electrons are trapped, the nearby metal or pair of metals whose spheres gain most s electrons in r²SCAN. Beside an H, those must also match the metals that hold the electrons in our DFT code. If that leaves no O or no metal, the most changed one is added, which is that within 4 Å whose 1s level the defect moves most, up or down. In, Ga and Zn count as bonded to O within 2.65, 2.35 and 2.5 Å, and to H within 2.45, 2.2 and 2.25, and H to O within 1.3.", "film's_making": "The film is modelled by 8 cubic, periodic and stoichiometric cells of 168 atoms, with no surface and no hydrogen of their own. A learned potential cooled each from a melt, at 10 K/ps from 1,900 to 700 K, at no pressure. r²SCAN relaxed the cells to zero pressure, though a cube keeps a shear stress of about 1 GPa, and aged them: it put a vacancy (neutral, and +2) or a proton at each O, or a hydride beside each metal atom, relaxed, undid that and relaxed again, and kept any form that was over 0.04 eV lower with no O–O or metal–metal bond. A wider search can still find lower ones. A sputtered or ALD film isn't made so, and its structure may differ.", "known_errors": "Against PySCF's r²SCAN with all electrons in 11 small molecules, the gradients at In, Ga and Zn were on average 10 to 12% too small with the usual potentials, and 2 to 4% with semicore ones, which free the next s and p shells. With either they were about 4% too small at O, and 3% too large at H. In four cells of amorphous InGaZnO₄, semicore potentials raised In's by 10%, Ga's by 9% and Zn's by 4%. No value here is corrected for that. In five defects' cells with the usual potentials, a cutoff of 600 eV or four k-points moved an element's in r²SCAN by under 1% on average. No larger cell was tried, and no second code has repeated a film.", "lab_check": "Against seven measured couplings of Zn, Ga and O in crystalline oxides and hydroxides, r²SCAN's median miss was 20%, which misses our bar of 15%, LAK's 20% and HSE06's 18%. r²SCAN's were 20 to 26% too small at three Ga, 43% at the one Zn, and up to 17% too large at three O. With semicore potentials, which we tried afterwards, its median miss was 18%. We found none at In or H, or in a film.", "series": "Quadrupole couplings: oxygen vacancies in amorphous In–Ga–Zn oxide (In:Ga:Zn = 1:3:2)", "cell": {"name": "cell 1, site 87", "atoms_with_no_defect": "In12 Ga36 Zn24 O96", "side_Å": 12.82, "film's_density_g/cm³": 5.48}, "charge": "0", "metals_about_the_vacant_site_in_the_perfect_film": "In2GaZn", "atoms_within_4_Å_of_the_defect_or_described_below,_by_their_numbers_in_this_cell,_xyz_in_Å": "the vacant site: 0.00 0.00 0.00; In 9: 0.94 1.25 -0.93; In 8: 1.34 -1.00 0.87; Ga 16: -0.90 -1.78 -0.98; O 117: -2.27 -0.66 -0.33; Zn 60: -2.08 0.13 1.44; O 134: -0.37 -2.44 0.70; O 166: -0.44 0.77 2.42; O 139: 0.80 -1.88 -1.79; O 153: -0.78 2.24 -1.54; O 148: -1.08 -0.30 -2.95; O 106: 3.16 0.48 0.51; O 123: 1.59 0.80 -2.96; O 116: 1.29 -1.42 2.98; Ga 29: -1.67 1.45 -2.90; Zn 48: 0.83 -0.84 -3.46; Ga 37: -0.40 -0.81 3.59; O 140: 2.80 -2.45 0.58; O 118: -2.11 -1.32 2.88; Ga 22: -0.12 2.57 2.82; O 131: 2.62 2.72 -0.93; O 147: 0.75 3.57 1.49", "nuclei": [{"nucleus": "¹⁷O of atom 117", "is": "the most changed O within 4 Å", "neighbours_(and_how_many_O_each_metal_has)": "Ga at 1.86 Å (4 O), Ga at 1.88 Å (4 O), Zn at 1.95 Å (4 O)", "from_the_defect_Å": 2.39, "in_the_perfect_film": "Ga at 1.82 Å (4 O), Ga at 1.91 Å (6 O), Zn at 2.00 Å (5 O)", "moved_from_there_Å": 0.34, "in_the_perfect_film_in_r²SCAN": {"C_Q_MHz": 4.36, "η": 0.72}, "C_Q_MHz": {"r²SCAN": 5.5, "LAK": 5.15, "HSE06": 5.69}, "η": {"r²SCAN": 0.29, "LAK": 0.29, "HSE06": 0.29}}, {"nucleus": "¹¹⁵In of atom 9", "is": "a metal with a share of the trapped electrons", "neighbours": "O at 2.07, 2.17 and 2.24 Å; nearest metal In at 2.91 Å", "from_the_defect_Å": 1.82, "in_the_perfect_film": "O at 2.04, 2.06, 2.11, 2.14 and 2.61 Å; nearest metal Ga at 2.94 Å", "moved_from_there_Å": 0.31, "s_electrons_gained_in_r²SCAN": 0.15, "in_the_perfect_film_in_r²SCAN": {"C_Q_MHz": 265, "η": 0.86}, "C_Q_MHz": {"r²SCAN": 286, "LAK": 289, "HSE06": 298}, "η": {"r²SCAN": 0.92, "LAK": 0.99, "HSE06": 0.96}}, {"nucleus": "¹¹⁵In of atom 8", "is": "a metal with a share of the trapped electrons", "neighbours": "O at 2.08, 2.15, 2.25 and 2.36 Å; nearest metal In at 2.91 Å", "from_the_defect_Å": 1.89, "in_the_perfect_film": "O at 2.03, 2.08, 2.10, 2.19 and 2.40 Å; nearest metal Ga at 2.93 Å", "moved_from_there_Å": 0.29, "s_electrons_gained_in_r²SCAN": 0.07, "in_the_perfect_film_in_r²SCAN": {"C_Q_MHz": -268, "η": 0.56}, "C_Q_MHz": {"r²SCAN": -233, "LAK": -245, "HSE06": -249}, "η": {"r²SCAN": 0.64, "LAK": 0.59, "HSE06": 0.63}}], "other_atoms_within_4_Å": {"columns": "the atom (and its neighbours), its distance from the defect in Å, C_Q in MHz in the perfect film in r²SCAN, the same here in r²SCAN, LAK and HSE06, and η here in r²SCAN", "rows": ["Ga 16 (4 O, was 6 O) 2.22 19.6 27.0 27.2 27.7 0.03", "Zn 60 (4 O, was 5 O) 2.53 -19.2 17.7 18.1 18.1 0.63", "O 134 (InGaZn, was InGaZn2) 2.56 2.15 3.43 3.26 3.53 0.72", "O 166 (Ga2Zn) 2.58 -5.26 -4.55 -4.33 -4.74 0.99", "O 139 (Ga2Zn) 2.72 -2.49 -3.33 -3.20 -3.45 0.81", "O 153 (InGaZn) 2.83 4.47 4.69 4.27 4.90 0.65", "O 148 (Ga2Zn, was Ga3Zn) 3.15 -3.88 -4.12 -3.97 -4.23 0.62", "O 106 (InGa2, was In2Ga2) 3.23 5.48 5.30 5.00 5.50 0.35", "O 123 (InGaZn) 3.45 4.74 4.85 4.50 5.04 0.68", "O 116 (InGa2Zn) 3.54 2.51 2.22 2.10 2.34 0.80", "Ga 29 (4 O) 3.64 11.5 13.3 13.5 14.2 0.81", "Zn 48 (4 O) 3.66 21.9 22.5 23.0 23.1 0.71", "Ga 37 (5 O) 3.71 18.4 16.4 16.4 16.9 0.64", "O 140 (InGaZn) 3.77 5.43 5.33 4.90 5.58 0.33", "O 118 (Ga2Zn2) 3.81 -3.04 -2.81 -2.68 -2.96 0.63", "Ga 22 (4 O) 3.81 11.7 9.5 9.5 9.9 0.12", "O 131 (In2Ga2) 3.89 2.61 1.95 1.86 2.00 0.86", "O 147 (InGa2) 3.94 4.50 5.43 5.09 5.66 0.36"]}, "run_times": ["r²SCAN ground state, with core levels and field gradients, in VASP, 2 runs (167 to 168 atoms): 621 to 764 s each on 16 vCPUs (AMD EPYC, Intel Xeon).", "LAK ground state, with core levels and field gradients, in VASP (167 atoms): 783 s on 16 vCPUs (Intel Xeon).", "HSE06 ground state, with core levels and field gradients, in VASP (167 atoms): 2,596 s on 16 vCPUs (AMD EPYC)."]}